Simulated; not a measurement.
{"formula": "La2FeN3", "space_group": "Immm", "property": "band gap and magnetic moments under pressure", "method": {"name": "r²SCAN, from cells of slightly less and more volume with the shape and atoms relaxed, at 0 K", "program": "dft", "known_error": "In our tests of r²SCAN on nine mostly stiff crystals without moments, the gap's dE/d ln V was on average 1.0 eV from the measured one and its dE/dP 7 meV per GPa, though a soft crystal's error per GPa can be many times that, and those tests say nothing of a magnet's slopes."}, "notes": ["The remaining notes are on the crystal's structure and ground state.", "r²SCAN can choose the wrong magnetic order, or give one to a crystal that really has none."], "caution": "The crystal's structure or ground state is in some doubt; see the notes after the results.", "structure": {"cell": {"a": 3.696, "b": 3.811, "c": 12.719}, "sites": [["La", "4i", 0, 0, 0.3531], ["Fe", "2a", 0, 0, 0], ["N", "2d", 0.5, 0, 0.5], ["N", "4i", 0, 0, 0.1555]], "relaxed_in": "r²SCAN", "starting_structure": "a calculated one, made by putting other elements into a structure from the Materials Project or the Crystallography Open Database and relaxing it with the learned potential PET-OMat"}, "values": {"gap_slope_with_pressure_meV_per_GPa": -6.6, "gap_slope_with_log_volume_eV": 1.02, "least_direct_gap_slope_with_log_volume_eV": 1.03, "log_moment_slope_with_log_volume": 0.44, "hydrostatic_bulk_modulus_GPa": 156}, "ground_state": {"method": "r²SCAN", "program": "dft", "energy_above_hull_meV_per_atom": 0, "band_gap_eV": 0.54, "magnetic_order": "antiferromagnetic"}, "notes_on_the_results": {"notes": ["With 2% less and more volume (steps of 0.02 in ln V), and the shape and atoms relaxed, in the same magnetic order, the pressure changes by +3.24 and −2.98 GPa, which is a bulk modulus of 156 GPa. Each 1% of volume changes a by 0.40%, b by 0.30% and c by 0.30%.", "The r²SCAN gap changes by −21 meV when squeezed and by +20 meV when stretched, so dE/d ln V is 1.02 eV and dE/dP is −6.6 meV per GPa.", "The least direct gap changes by −21 meV when squeezed and by +20 meV when stretched, so its dE/d ln V is 1.03 eV and its dE/dP is −6.6 meV per GPa.", "The integral of the spin density's size, which is 0.51 μB per atom, changes by −0.89% when squeezed and by +0.87% when stretched, so d ln m/d ln V is 0.44.", "The remaining notes are on the crystal's structure and ground state.", "Without a U, the gap in r²SCAN of a compound with moments on an open d shell can be several times too narrow."]}, "run_times": {"this_property": ["r²SCAN relaxation in a fixed cell, 7 runs (12 atoms, 200 k-points, spin-polarised): from 13 s (2 steps) to 28 s (4 steps) on 16 vCPUs, summing to 2.5 min.", "r²SCAN single point with band energies, 3 runs (12 atoms, 200 k-points, bands at 66 k-points, spin-polarised): 11 to 19 s each on 16 vCPUs (AMD EPYC), summing to 48 s.", "Together these used 52 vCPU-minutes."]}}